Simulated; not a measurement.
{"material": "amorphous Ti₅₆Ba₂₅Nb₁₄Ga₅ oxide", "family": "optical oxide films and glasses", "design": {"base": "Ti", "second": "Nb", "second_percent": 14, "third": "Ba", "third_percent": 25, "fourth": "Ga", "fourth_percent": 5}, "nominal_atomic_percent": {"Ba": 8.94, "Ga": 1.79, "Nb": 5.01, "O": 64.22, "Ti": 20.04}, "method": "The learned potential PET-MAD-S 1.6 cooled 6 melts of about 100 atoms (starting temperature 3200 to 3700 K) at 71 to 82 K/ps, with its pressure corrected to DFT's, to 45% of their starting temperature, and then to 300 K in a few ps. r²SCAN+rVV10 then relaxed each glass's atoms and volume at 0 K. Springs kept the hot anions from pairing. So fast a quench leaves more disorder than a real glass has, and the composition may really crystallise or unmix. VASP then calculated the cells in r²SCAN+rVV10 at one k-point, without spin. A cell counts as relaxed if no force is over 0.15 eV/Å. A learned potential proposes how the ions follow a strain or a field, and directions in which it slides are pinned. That can leave one cell's modulus a fifth too high. The moduli are Voigt's averages, an upper bound. Neighbours are counted within 1.32 times the cation's usual distance to its three nearest anions, and their means are over the cations. The mean bond length averages each kind of bond's median. The formation energy is from the elements' crystals and molecules, whose runs had their own cutoff and k-meshes, with no correction. The electrons' responses are plain r²SCAN's. The spectrum is of independent electrons on a finer mesh, with the empty bands raised by HSE06's shift. Tauc's line is fitted where α is 30,000 to 200,000 per cm, and no gap is given where it ends well below the cells' lowest transitions. The index is at 633 nm, from ε∞ in a finite field, with that spectrum's dispersion.", "check_against_measurements": {"summary": "Against measurements on dense films and bulk glasses of oxides and oxynitrides, this method's mean error, and its root-mean-square error in a change, were: density 1% low and 5% (45 cases); Young's modulus 18% low and 21% (29 cases); index 1% high and 3% (34 cases); dielectric constant κ 3% low and 37% (76 cases); Tauc gap 13% low and 23% (31 cases, and 1 with no value). Over amorphous materials of all sorts, they were 1% high and 2% for 50 bond lengths, and 1% high and 13% for 53 coordination numbers. No formation energy or thermal conductivity was compared.", "properties": {"density": {"bar": "met", "least_change_taken_as_resolved": "12%"}, "Young's modulus": {"bar": "missed, with an error in a change of 21% (23% among films), against a bar of 11% and 64% for predicting no change", "least_change_taken_as_resolved": "26%"}, "refractive index": {"bar": "missed, with an error in a change of 4.1% among films, against a bar of 3.5% and 19% for predicting no change", "least_change_taken_as_resolved": "7%"}, "dielectric constant κ": {"bar": "missed, with an error in a change of 37% (45% among films), against a bar of 15% and 90% for predicting no change", "least_change_taken_as_resolved": "57%"}, "Tauc gap": {"bar": "missed, with an error in a change of 23%, against a bar of 9% and 39% for predicting no change", "least_change_taken_as_resolved": "26%"}, "mean bond length": {"bar": "missed, with an error in a change of 2.7% among films, against a bar of 2% and 22% for predicting no change", "least_change_taken_as_resolved": "4%"}, "mean coordination number": {"bar": "missed, with an error in a change of 13% (15% among films), against a bar of 10% and 69% for predicting no change", "least_change_taken_as_resolved": "17%"}}}, "density_g_per_cm3": {"mean": 4.544, "standard_error": 0.049, "cells": 5}, "youngs_modulus_gpa": {"mean": 83.586, "standard_error": 2.964, "cells": 5}, "refractive_index": {"mean": 2.103, "standard_error": 0.016, "cells": 3}, "static_dielectric_constant": {"mean": 19.578, "standard_error": 0.639, "cells": 3}, "tauc_gap_ev": {"mean": 4.338, "standard_error": 0.075, "cells": 3}, "mean_coordination": {"mean": 6.22, "standard_error": 0.075, "cells": 5}, "mean_bond_length_angstrom": {"mean": 2.244, "standard_error": 0.009, "cells": 5}, "formation_energy_ev_per_atom": {"mean": -3.262, "standard_error": 0.012, "cells": 5}, "reuss_lower_bound_on_youngs_modulus_gpa": 79.206, "neighbours": {"Ba": {"O": {"number": 8.8, "median_distance_angstrom": 2.813}}, "Ga": {"O": {"number": 4.857, "median_distance_angstrom": 1.892}}, "Nb": {"O": {"number": 5.64, "median_distance_angstrom": 1.972}}, "O": {"Ba": {"number": 1.245, "median_distance_angstrom": 2.813}, "Ga": {"number": 0.107, "median_distance_angstrom": 1.892}, "Nb": {"number": 0.443, "median_distance_angstrom": 1.972}, "Ti": {"number": 1.667, "median_distance_angstrom": 1.914}}, "Ti": {"O": {"number": 5.3, "median_distance_angstrom": 1.914}}}, "spectrum": {"note": "Near and below the gap it includes the defect states that so fast a quench leaves.", "photon_energy_ev": [3.3, 3.8, 4.3, 4.8, 5.3, 5.8, 6.3, 6.8, 7.3], "epsilon_2": [0.0, 0.0, 0.006, 0.63, 2.49, 4.124, 4.828, 4.94, 4.679]}, "notes_on_the_results": {"remarks": ["Cell 4 gave no relaxation. The relaxation stalled.", "HSE06's highest filled and lowest empty levels at Γ, which may be a defect's, lie 4.36, 4.50, 4.41 eV apart in the cells. It puts the six levels on each side of the gap 1.18 eV further apart, on average, than r²SCAN does.", "Tauc's line is fitted to the cells' mean r²SCAN spectrum of independent electrons, raised by that much, where α is 30,000 to 200,000 cm⁻¹. α first reaches 10,000 cm⁻¹ at 4.55 eV and 100,000 cm⁻¹ at 4.95 eV.", "The cells' own indices are 2.132, 2.078, 2.099, and those cells' mean density is 4.477 g/cm³."]}, "run_times": ["melt and quench on the learned potential PET-MAD-S 1.6 (with VASP's single points, to correct its pressure), 6 runs (98 to 103 atoms): 7,262 to 10,063 s each on 4 vCPUs (AMD EPYC, Intel Xeon).", "r²SCAN+rVV10 relaxation in VASP, 6 runs (98 to 103 atoms): 616 to 18,649 s each on 16 vCPUs (AMD EPYC, Intel Xeon).", "r²SCAN response to a field in VASP, 3 runs (98 to 103 atoms): 1,390 to 5,166 s each on 16 vCPUs (AMD EPYC, Intel Xeon).", "r²SCAN+rVV10 force constants in VASP, 3 runs (98 to 103 atoms): 1,656 to 2,488 s each on 16 vCPUs (AMD EPYC).", "r²SCAN+rVV10 elastic constants in VASP, 5 runs (98 to 103 atoms): 2,568 to 5,555 s each on 16 vCPUs (AMD EPYC).", "HSE06 levels in VASP, 3 runs (98 to 103 atoms): 284 to 473 s each on 16 vCPUs (AMD EPYC, Intel Xeon).", "r²SCAN optical spectrum in VASP, 3 runs (98 to 103 atoms): 991 to 1,329 s each on 16 vCPUs (AMD EPYC)."]}